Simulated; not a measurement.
{"formula": "La6RhAg5", "space_group": "Cmmm", "property": "orbital make-up of the electronic states", "method": {"name": "r²SCAN, with Löwdin's projections of the states", "program": "our DFT code", "known_error": "In our tests on 61 crystals, our DFT code and VASP agreed within 0.05 eV on a centre and 1 point on a share nine times in ten, but another choice of orbitals often changes a share by 10 to 60% of itself, and typically moves a centre by 0.1 eV, or by 0.3 for an early metal's d and 0.7 for a metal's p."}, "notes": ["Our DFT code projects the states on free atoms' orbitals, made orthogonal by Löwdin's method, and our own script averages over energy, so counts and shares are approximate.", "A shell's centre is the mean energy of the middle 80% of its filled states, over all its element's atoms, and its marks are the means around their 10% and 90% points. Its count includes its share of the bonds, so a formally empty shell has one too.", "Energies are from the Fermi level, and states are counted down to −12 eV, or −17 for La 5d. A shell may have gaps between its marks, so its centre is a mean and needn't be a level. Weight in a distant band can pull a mark far out, and the centre too.", "Densities of states are of both spins, and are converged to about 5%, except beside narrow peaks and in dips. Those at the Fermi level are averaged over about 0.1 eV, so beside a steep edge they take in its tail.", "The rest of the states lies in shells that aren't named, such as most elements' outer s, or in no orbital, as between the atoms. Most metals' empty p shells aren't projected on, so their neighbours' counts and shares take in part of that weight.", "The d shell of La is wide enough to take in part of the neighbours' states, so its weight in the filled states and at the Fermi level can be too high.", "The f shell of La is empty in the free atom, so its count is mixed in from other states, and its weight in the filled states and at the Fermi level depends much on the projection."], "values": {"filled_shells": {"La 5d": {"electrons_per_atom": 2.3, "centre_eV": -1.79, "lower_mark_eV": -4.6, "upper_mark_eV": -0.2}, "La 4f": {"electrons_per_atom": 0.2, "centre_eV": -1.61, "lower_mark_eV": -4.9, "upper_mark_eV": -0.1}, "Rh 4d": {"electrons_per_atom": 8.3, "centre_eV": -2.34, "lower_mark_eV": -2.9, "upper_mark_eV": -1.7}, "Ag 4d": {"electrons_per_atom": 9.7, "centre_eV": -5.08, "lower_mark_eV": -5.4, "upper_mark_eV": -4.7}}, "states_at_the_fermi_level_per_eV_per_atom": 0.89, "mean_states_per_eV_per_atom_in_ranges_from_the_fermi_level": {"−1.5 to 0 eV": 0.55, "−0.3 to 0 eV": 0.9, "0 to 0.3 eV": 0.86, "0 to 1.5 eV": 1.17}, "shares_at_the_fermi_level_percent": {"La 5d": 64, "La 4f": 7, "Ag 4d": 4, "Rh 4d": 3, "the rest": 22}, "states_at_the_fermi_level_per_eV_per_atom_of_its_element": {"La 5d": 1.13, "La 4f": 0.13, "Rh 4d": 0.34, "Ag 4d": 0.075}}, "structure": {"cell": {"a": 5.296, "b": 16.009, "c": 7.588}, "sites": [["La", "4k", 0, 0, 0.2324], ["La", "8n", 0, 0.3449, 0.2421], ["Rh", "2b", 0.5, 0, 0], ["Ag", "2c", 0.5, 0, 0.5], ["Ag", "4i", 0, 0.1833, 0], ["Ag", "4j", 0, 0.172, 0.5]], "relaxed_in": "r²SCAN", "starting_structure": "a calculated one from the Alexandria database"}, "ground_state": {"method": "r²SCAN", "program": "our DFT code", "energy_above_hull_meV_per_atom": 28, "magnetic_order": "none"}, "notes_on_the_results": {"notes": ["Within 1.5 eV of the Fermi level the density of states, per eV and atom and averaged over about 0.1 eV, is highest (2.03) at the upper end of that range. Within 1.5 eV of the Fermi level it is lowest (0.13) at the lower end of that range."]}, "run_times": {"this_property": ["Our DFT code, r²SCAN single point with density of states (12 atoms, 245 k-points, 1,521-point k-mesh for the density of states): 49 s on 16 vCPUs (AMD EPYC)."]}}